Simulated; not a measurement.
{"formula": "Fe2Ni6Ge", "space_group": "C2/m", "property": "band gap", "method": {"name": "HSE06, without phonons or spin–orbit coupling", "program": "dft", "known_error": "In our tests HSE06 closed several narrow gaps, of up to 0.3 eV, and an optical one of 0.75 eV. A zero can also be false where the real crystal has a lower symmetry."}, "notes": ["The remaining notes are on the crystal's structure and ground state.", "r²SCAN puts the magnetic metals Cr, Fe and Co too low in energy beside many of their compounds, so one that has been made can seem unstable, most of all where that element is among its competing phases.", "r²SCAN can give a metal moments that are too large, or that the real one lacks, and can choose the wrong order."], "structure": {"cell": {"a": 7.772, "b": 3.605, "c": 7.457, "beta": 106.12}, "sites": [["Fe", "4i", 0.3187, 0, 0.7611], ["Ni", "4i", 0.0041, 0, 0.3318], ["Ni", "4i", 0.336, 0, 0.4469], ["Ni", "4i", 0.3393, 0, 0.1085], ["Ge", "2a", 0, 0, 0]], "relaxed_in": "r²SCAN", "starting_structure": "a calculated one from the Alexandria database"}, "values": {"band_gap_eV": 0.0}, "ground_state": {"method": "r²SCAN", "program": "dft", "energy_above_hull_meV_per_atom": 61, "band_gap_eV": 0.0, "magnetic_order": "ferromagnetic"}, "notes_on_the_results": {"notes": ["Neither spin has a gap at the Fermi level in HSE06."]}, "run_times": {"this_property": ["HSE06 single point with band energies (9 atoms, 192 k-points, bands at 14 k-points, spin-polarised): 92 s on 16 vCPUs (AMD EPYC).", "HSE06 single point (9 atoms, 192 k-points, spin-polarised): 74 s on 16 vCPUs (AMD EPYC).", "Together these used 44 vCPU-minutes."]}}